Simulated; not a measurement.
{"formula": "CuV2(PO4)3", "space_group": "C2", "property": "magnetic ground state among collinear orders", "method": {"name": "r²SCAN+U (U = 1 eV on V)", "program": "dft", "known_error": "On oxides and halides with a U in our tests, it told rightly whether a magnet has a net moment or is an antiferromagnet in 158 of 184, missed measured ordered moments by 0.3 μB on average, and gave an order to 10 of 11 that really have none. Its competing phases and elements may have used any of our builds. Put on one zero, their energies agreed within 0.13 meV per atom in nine of ten, but about one magnetic run in fifty ended in another state."}, "notes": ["The moments are spins alone, and a site's is that within a sphere whose radius is about 0.4 of its atom's shortest bond.", "A label such as V1 counts that element's sites, in the structure's order.", "The polarisation is averaged over about 0.1 eV.", "r²SCAN binds monovalent Cu in oxides too weakly against divalent Cu and the metal, by about 0.1 eV for each Cu atom in our test against measurement. So it makes Cu₂O unstable against CuO and Cu, though the real one is stable.", "With a U, an order of the d orbitals can distort a crystal far more than it really does."], "caution": "Some of these results are doubtful; see the notes after them.", "structure": {"cell": {"a": 14.668, "b": 8.534, "c": 8.323, "beta": 124.48}, "sites": [["Cu", "4c", 0.2491, 0, 0.2491], ["V", "4c", 0.1077, 0.4919, 0.3264], ["V", "4c", 0.1077, 0.9896, 0.824], ["P", "2a", 0, 0.2001, 0], ["P", "2b", 0, 0.2812, 0.5], ["P", "4c", 0.1445, 0.6334, 0.993], ["P", "4c", 0.1453, 0.8499, 0.4947], ["O", "4c", 0.0337, 0.898, 0.3142], ["O", "4c", 0.0351, 0.5817, 0.8111], ["O", "4c", 0.06, 0.1813, 0.6844], ["O", "4c", 0.0636, 0.2969, 0.1842], ["O", "4c", 0.0873, 0.0897, 0.0097], ["O", "4c", 0.0897, 0.3874, 0.5155], ["O", "4c", 0.1566, 0.5861, 0.18], ["O", "4c", 0.1571, 0.9037, 0.6815], ["O", "4c", 0.1583, 0.8127, 0.002], ["O", "4c", 0.16, 0.6719, 0.5126], ["O", "4c", 0.2343, 0.9261, 0.4759], ["O", "4c", 0.2364, 0.5593, 0.9787]], "relaxed_in": "r²SCAN+U (U = 1 eV on V)", "starting_structure": "a calculated one from the Materials Project"}, "values": {"magnetic_order": "ferrimagnetic", "kind_of_order_is_decided_in_this_method": true, "net_moment_μB_per_formula_unit": 2.0, "magnetisation_T": 0.11, "site_moments_μB": {"Cu": -0.47, "V1": 1.19, "V2": 0.89, "O12": -0.03, "O11": -0.04, "O5": -0.03, "O6": -0.03}, "spin_polarisation_at_fermi_level_percent": 100, "whole_band_gap_of_the_insulating_spin_eV": 2.2, "list_of_orders": [{"order": "the ground state's order (spins opposed in all of the Cu–V1 pairs at 2.92 Å, all of the Cu–V2 pairs at 2.92 Å, none of the V2–V2 pairs at 4.45 Å and none of the V1–V1 pairs at 4.48 Å)", "energy_meV_per_magnetic_atom": 0}, {"order": "spins opposed in all of the Cu–V1 pairs at 2.92 Å, half of the Cu–V2 pairs at 2.92 Å, all of the V2–V2 pairs at 4.45 Å and none of the V1–V1 pairs at 4.48 Å", "energy_meV_per_magnetic_atom": 4.3}, {"order": "spins opposed in all of the Cu–V1 pairs at 2.92 Å, all of the Cu–V2 pairs at 2.92 Å, all of the V2–V2 pairs at 4.45 Å and none of the V1–V1 pairs at 4.48 Å", "energy_meV_per_magnetic_atom": 4.7}]}, "ground_state": {"method": "r²SCAN+U", "program": "dft", "energy_above_hull_meV_per_atom": 24}, "notes_on_the_results": {"notes": ["By their coarse meshes of k-points, the list's energies can be several meV off.", "The crystal's relaxation began in space group R-3c with 36 atoms in the primitive cell, and didn't keep that symmetry.", "This is the lowest state found from 45 collinear starts. The list's distances and energies, per V, are from rougher runs with fewer k-points, on the structure relaxed from parallel spins. Some spins of a parallel start turned over by themselves, so there is no relaxed parallel state to compare with. The list leaves out further states, from +7.1 up.", "The electrons with a U may settle in several states, and this is the lowest that a search found in this cell. The orbitals with a U have less symmetry than the starting structure, and the atoms were free to follow.", "It is a half-metal, with its gap in the minority spin.", "The crystal comes out as a metal with its U, which suits insulators: a U favours moments, and an order of charges or orbitals that would open a gap can be missed."]}}